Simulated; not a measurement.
{"formula": "RhPtAgIn", "space_group": "F-43m", "property": "relaxed structure and formation energy", "method": {"name": "r²SCAN", "program": "our DFT code", "known_error": "On alloys and other crystals with few anions or none in our tests, it missed measured formation enthalpies by 0.05 eV per atom and volumes by 1.5% on average. Its competing phases and elements may have used any of our builds. Put on one zero, their energies agreed within 0.13 meV per atom in nine of ten, but about one magnetic run in fifty ended in another state."}, "notes": ["A learned potential took the relaxation's first steps, and DFT finished it. No distortion of lower symmetry was looked for, except any that an order of spins or orbitals brings, so the crystal may be unstable against one.", "The values with spin–orbit coupling rest on a further run, with no atom moved. All the others leave it out. In our tests on six compounds, our DFT code and VASP differed by 0.01 eV per atom on average in the coupling's effect on the formation energy.", "The hull is built from a list of measured and predicted phases of these elements, in the same method. Most of those were relaxed by a learned potential and then loosely by DFT, which in a few left the potential's cell as it was.", "In our tests the cohesive energies of 22 transition metals missed by 0.4 eV per atom on average, and a compound carries its elements' errors in proportion.", "The states at the Fermi level are averaged over about 0.1 eV.", "The formation energy is relative to fcc Rh, fcc Pt, fcc Ag and tetragonal In.", "Our list of phases has no other structure of this formula, so none was compared."], "values": {"formation_energy_eV_per_atom": -0.257, "energy_above_hull_meV_per_atom": 72, "cohesive_energy_eV_per_atom": 4.35, "band_gap_eV": 0.0, "states_at_fermi_level_per_eV_per_atom": 0.2, "unenhanced_sommerfeld_coefficient_mJ_per_K2_per_mol_of_atoms": 0.47, "density_g_per_cm3": 13.25, "volume_Å3_per_atom": 16.32, "magnetic_order": "none", "formation_energy_with_spin_orbit_eV_per_atom": -0.24, "band_gap_with_spin_orbit_eV": 0.0, "states_at_fermi_level_with_spin_orbit_per_eV_per_atom": 0.2, "dimensions_of_bonding": 3, "is_polar": false, "nearest_neighbours_Å": {"Pt–Ag": 2.77, "Rh–Ag": 2.77, "Rh–In": 2.77}, "neighbours": {"Rh": "4 Ag at 2.77 Å, 4 In at 2.77 Å and 6 Pt at 3.20 Å", "Pt": "4 Ag at 2.77 Å, 4 In at 2.77 Å and 6 Rh at 3.20 Å", "Ag": "4 Rh at 2.77 Å, 4 Pt at 2.77 Å and 6 In at 3.20 Å", "In": "4 Rh at 2.77 Å, 4 Pt at 2.77 Å and 6 Ag at 3.20 Å"}, "lowest_mixture_of_other_formulas": [{"formula": "Pt3In2", "space_group": "P6_3/mmc", "share_of_atoms": 0.417, "formation_energy_eV_per_atom": -0.583, "structure_is_from": "the Materials Project"}, {"formula": "Ag", "share_of_atoms": 0.25}, {"formula": "RhIn", "space_group": "Pm-3m", "share_of_atoms": 0.167, "formation_energy_eV_per_atom": -0.515, "structure_is_from": "the Materials Project"}, {"formula": "Rh", "share_of_atoms": 0.167}], "energy_above_that_mixture_meV_per_atom": 72}, "structure": {"cell": {"a": 6.391}, "sites": [["Rh", "4a", 0, 0, 0], ["Pt", "4b", 0.5, 0.5, 0.5], ["Ag", "4c", 0.25, 0.25, 0.25], ["In", "4d", 0.75, 0.75, 0.75]], "relaxed_in": "r²SCAN", "before_relaxation": {"source": "a calculated one from the Alexandria database", "space_group": "F-43m", "cell": {"a": 6.452}, "sites": [["Rh", "4a", 0, 0, 0], ["Pt", "4b", 0.5, 0.5, 0.5], ["Ag", "4c", 0.25, 0.25, 0.25], ["In", "4d", 0.75, 0.75, 0.75]]}}, "notes_on_the_results": {"notes": ["No lower state came from starting with parallel or opposed spins."]}, "run_times": {"relaxation_and_ground_state": ["The learned potential PET-MAD, first guess at the structure, which DFT may not use (4 atoms): 16 s on 4 vCPUs (AMD EPYC).", "Our DFT code, r²SCAN single point, 7 runs: from 4 s (4 atoms, 8×8×8 k-mesh, spin-polarised, light settings) to 25 s (8 atoms, 256 k-points, spin-polarised, light settings) on 4 vCPUs, summing to 78 s.", "Our DFT code, r²SCAN relaxation, 2 runs (4 atoms, 4 steps): 12 s (8×8×8 k-mesh) and 12 s (15×15×15 k-mesh) on 4 vCPUs.", "Our DFT code, r²SCAN single point with band energies (4 atoms, 9×9×9 k-mesh, bands at 132 k-points): 9 s on 4 vCPUs (AMD EPYC).", "Our DFT code, r²SCAN single point with density of states (4 atoms, 13×13×13 k-mesh): 12 s on 4 vCPUs (AMD EPYC).", "Our DFT code, r²SCAN+SOC single point with density of states (4 atoms, 13×13×13 k-mesh): 8 s on 16 vCPUs (AMD EPYC).", "Together these used 11 vCPU-minutes."]}}